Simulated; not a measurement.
{"material": "A free film of polar orthorhombic (Pca2₁) HfO2 with (111) faces, 5 layers of cations thick, at its crystal's own lattice, with 2 × (H2O taken up) on each face of the cell", "series": ["A free film of polar orthorhombic (Pca2₁) HfO2 with (111) faces, 5 layers of cations thick, at its crystal's own lattice, with both faces ended alike. What changes is the ending.", "A free film of HfO2 with faces that come from the fluorite cube's {111}, 5 layers of cations thick, at its crystal's own lattice, with 2 × (H2O taken up) on each face of the cell. What changes is the phase and its face.", "A free film of polar orthorhombic (Pca2₁) HfO2 with (111) faces, 5 layers of cations thick, at its crystal's own lattice, with n × (H2O taken up) on each face of the cell. What changes is the number n.", "A free film of a compound in the phase polar orthorhombic (Pca2₁) with (111) faces, 5 layers of cations thick, at its crystal's own lattice, with 2 × (H2O taken up) on each face of the cell. What changes is the compound.", "A free film of polar orthorhombic (Pca2₁) HfO2 with (111) faces, 5 layers of cations thick, at its crystal's own lattice, with 2 × (H2O taken up) on each face of the cell. What changes is what cancels the polarisation's bound charge."], "method": "Plane-wave PAW DFT in VASP 6.6.1, with static nuclei and a 600 eV cutoff, on a neutral periodic film of Hf20O44H8 with 14 Å of vacuum and a dipole correction. It was cut from the crystal's r²SCAN+rVV10 structure (indexed on a cell of 5.225, 5.015 and 5.038 Å at 90.0°, 90.0° and 90.0°), with a face of 7.108 × 7.242 Å at 60.8°. Energies are on a 1×2 k-mesh that is shifted off Γ. Levels are on a 2×2 one with Γ, which can miss a band's edge, and so are HSE06's energies, as differences from r²SCAN+rVV10's. One-shot HSE06 is HSE06's energy and levels on r²SCAN+rVV10's orbitals, without self-consistency. There is no vibrational energy, substrate or electrode. The learned potential PET-MAD, with an electrostatic term of ours, relaxed 1215 arrangements of a face on 1 cut of the crystal, with the inside held, and then 48 whole films. It also relaxed 4 starts made from the forms that like films take at another thickness or strain, in a smaller cell or in a like compound. With steps from PET-MAD, r²SCAN+rVV10 relaxed 3 structures, and this is the lowest that keeps the phase. The others ended +0.03 and +0.04 eV from it. No larger cell was searched, and no other phase unless this film or a like one fell into it. Every atom was free, with no symmetry. The other functionals' values are single points on that structure and on its crystal's. By our own marks, a film keeps its phase if at most a twentieth of its middle layers' bonds break, as few are new, and as vectors they lie within 0.35 Å of the crystal's on average. A bond that moves by over 1.2 Å counts as broken.", "known_errors": ["r²SCAN+rVV10's adsorption energies of water, with no vibrations, against 10 heats measured on oxides' powders: 39% off on average (our mark is 25%), and 10 are too large in size; the changes between them are 59% off (mark 50%), and 26 of 33 go the right way. This missed our marks.", "r²SCAN+rVV10's adsorption energies of water and ammonia, with no vibrations, against 6 from thermal desorption off single faces of TiO2 and MgO: 24% off on average (our mark is 25%), and 5 are too large in size; the changes between them are 40% off (mark 50%), and 6 of 6 go the right way. This met our marks.", "r²SCAN+rVV10's surface energies with water, against 7 measured on powders: 62% off on average (our mark is 25%), and 0 are too large in size; the changes between them are 92% off (mark 50%), and 13 of 17 go the right way. This missed our marks.", "The crystals' ionisation energies in HSE06, one-shot or self-consistent, against 9 from photoemission on oxides and GaN: 7% off on average (our mark is 10%), and 3 are too large in size; the changes between them are 71% off (mark 50%), and 24 of 27 go the right way. This missed our marks.", "A search with twice the effort, from another seed, found a lower form, by over 0.02 J/m², in 3 of 34 films with an ending or moved ions that keep their phase. The largest gain was 0.09 J/m², or 8% of their mean surface energy.", "The records give the forms so found, but a film with no such start may have missed as much.", "With hydrogen on the faces, the levels depend on which of several nearly tied arrangements is lowest. In 33 of our first 94 watered films with several forms, those within 0.1 eV of each other differed by over 0.5 eV in the vacuum's step, and by up to 1.9 eV, or 30% of an ionisation energy.", "In PBEsol, Quantum ESPRESSO's energies for each area differ from VASP's by 1.1% on average, in 82 of our bare films.", "On average over the 348 of our bare HfO2 films that had both, one-shot HSE06 differs from self-consistent HSE06 by 0.3% in the energy for each area, +0.05 eV (+0.6%) in the ionisation energy and +0.13 eV (+2.5%) in the gap.", "Another code, our DFT code, with its own PAW files, puts the polar, antipolar and tetragonal crystals' r²SCAN+rVV10 energies over the monoclinic's within 2.1 meV per cation of VASP's, and within 3.5%."], "doubts": ["Some of these results are doubtful; see the notes after them."], "thickness_at_the_crystal's_density_nm": 1.47, "r²SCAN+rVV10_phase": "Of the 53 bonds that its middle has as cut, it has broken 0, and it has made 0 new. As vectors they lie 0.13 Å from the crystal's. The coordination there is 6.5. So it keeps its phase.", "energies": {"about": "The film's energy over that of its crystal and the gases, for the area of its two faces, so it's their mean. The cell takes up 4 H2O, as free molecules at 0 K.", "excess_energy_J_per_m2": {"r²SCAN+rVV10": 0.638, "r²SCAN": 0.474, "PBEsol": 0.432, "LDA": 0.398, "one-shot HSE06": 0.451, "spread_as_percent_of_the_main_value": 38}, "the_compound's_usual_phase": "monoclinic (P2₁/c)", "the_film's_energy_over_that_phase's_crystal_and_the_gases_meV_per_cation": {"r²SCAN+rVV10": 223.5, "r²SCAN": 194.7, "PBEsol": 181.0, "LDA": 160.2, "one-shot HSE06": 198.2}, "its_own_crystal's_part_of_that_meV_per_cation": {"r²SCAN+rVV10": 44.8, "r²SCAN": 61.7, "PBEsol": 60.0, "LDA": 48.6, "one-shot HSE06": 71.9}, "coverage": "4.45 × (H2O taken up) per nm²", "energy_of_the_change_from_the_bare_film_eV": {"for": "each (H2O taken up)", "r²SCAN+rVV10": -1.578, "r²SCAN": -1.44, "PBEsol": -1.388, "LDA": -1.781, "one-shot HSE06": -1.27, "methods_agree_on_the_sign": "yes"}}, "r²SCAN+rVV10_stress": {"about": "The film's stress beyond its crystal's, as the mean of its two faces. It's positive where a face would shrink, and x is along the cell's first axis.", "excess_stress_N_per_m": {"xx": 0.56, "yy": 0.4, "xy": -0.54}}, "r²SCAN+rVV10_polarisation": {"the_crystal's_bound_charge_by_formal_charges": "0.91 e on each face of the cell (33 μC/cm²), positive on the bottom", "cations'_mean_shift_against_the_anions_along_x_y_and_the_normal_A": {"in_the_crystal": [0.204, -0.114, -0.168], "in_the_film's_middle": [0.194, -0.089, -0.056]}, "about_that_shift": "The film's is the crystal's, plus the mean change in each middle cation's offset from the centre of the 8 anions that are its nearest in the unstrained crystal. ", "that_shift_in_the_middle_along_the_crystal's_as_percent_of_it": 71}, "levels_eV": {"the_top's_vacuum_over_the_bottom's": {"r²SCAN+rVV10": 1.64, "r²SCAN": 1.65, "PBEsol": 1.47, "LDA": 1.46}, "about_the_edges": "Against the vacuum beside each face. The film's own edges are its last filled and first empty levels, wherever in the film they lie. The crystal's edges are those of the bulk, placed by the mean potential at the middle layers' cations, so they leave out surface states and confinement.", "the_film's_own_edges": {"r²SCAN+rVV10": {"top": {"ionisation_energy": 7.16, "electron_affinity": 3.57}, "bottom": {"ionisation_energy": 5.52, "electron_affinity": 1.93}, "gap": 3.59}, "one-shot HSE06": {"top": {"ionisation_energy": 7.96, "electron_affinity": 3.07}, "bottom": {"ionisation_energy": 6.32, "electron_affinity": 1.43}, "gap": 4.89}}, "the_crystal's_edges": {"r²SCAN+rVV10": {"top": {"ionisation_energy": 8.06, "electron_affinity": 3.08}, "bottom": {"ionisation_energy": 6.42, "electron_affinity": 1.44}, "gap": 4.98}, "one-shot HSE06": {"top": {"ionisation_energy": 8.81, "electron_affinity": 2.58}, "bottom": {"ionisation_energy": 7.17, "electron_affinity": 0.94}, "gap": 6.23}}, "change_in_the_crystal's_ionisation_energy_from_the_bare_film_as_the_faces'_mean": {"r²SCAN+rVV10": -0.16, "one-shot HSE06": -0.16, "methods_agree_on_the_sign": "yes"}}, "r²SCAN+rVV10_structure": {"about": "Coordinations are Hoppe's effective ones, with their weighted bond lengths. An anion's charge is Bader's, with its hydrogens'. A face's anions are those down to 1.2 Å under its outer layer of cations.", "space_group_within_0.05_A": "P1", "its_cut_leaves_two_like_faces": false, "the_crystal": {"coordination": 6.8, "bond_A": 2.131, "bader_charge_e": 2.67, "anions": ["4 O on 3 cations at 2.10 Å, -1.32 e", "4 O on 4 cations at 2.17 Å, -1.34 e"]}, "layers_of_cations_from_the_top": {"coordination": [6.3, 6.6, 6.5, 6.4, 6.0], "bond_A": [2.119, 2.121, 2.119, 2.114, 2.102], "bader_charge_e": [2.66, 2.67, 2.66, 2.66, 2.65]}, "spacings_between_them_A": [2.966, 2.965, 2.967, 3.003], "their_changes_from_the_crystal's_percent": [0.9, 0.9, 1.0, 2.2], "each_face's_anions_and_any_foreign_ones_inside": {"top": ["4 O on 3 cations at 2.11 Å, -1.32 e", "2 O on 4 cations at 2.18 Å, -1.35 e", "2 OH on 1 cation at 2.02 Å, -0.65 e", "2 OH on 2 cations at 2.12 Å, -0.67 e"], "bottom": ["5 O on 3 cations at 2.13 Å, -1.33 e", "1 O on 4 cations at 2.19 Å, -1.35 e", "2 OH on 1 cation at 2.01 Å, -0.67 e", "1 OH on 2 cations at 2.14 Å, -0.67 e", "1 OH on 3 cations at 2.30 Å, -0.69 e"]}, "cell_A": [[7.108, 0.0, 0.0], [3.538, 6.319, 0.0], [0.0, 0.0, 30.9]], "fractional_positions": {"H": "0.7891 0.5527 0.7742; 0.3269 0.5864 0.7740; 0.3387 0.3092 0.7498; 0.7818 0.8311 0.7423; 0.2662 0.9655 0.2550; 0.7366 0.9361 0.2453; 0.4824 0.6915 0.2332; 0.2123 0.5695 0.2258", "O": "0.4490 0.4780 0.7587; 0.8701 0.5987 0.7566; 0.2715 0.2449 0.7317; 0.7371 0.9606 0.7233; 0.3062 0.8600 0.7131; 0.8055 0.3027 0.7089; 0.1334 0.6426 0.6921; 0.6689 0.6758 0.6732; 0.1337 0.1769 0.6616; 0.5162 0.2555 0.6610; 0.9304 0.9498 0.6333; 0.4018 0.6325 0.6241; 0.9825 0.5374 0.6183; 0.4695 0.9864 0.6171; 0.8038 0.3281 0.5962; 0.3300 0.3504 0.5756; 0.7848 0.8675 0.5664; 0.1786 0.9455 0.5641; 0.5880 0.6345 0.5379; 0.0601 0.3220 0.5274; 0.6435 0.2253 0.5230; 0.1310 0.6729 0.5226; 0.4638 0.0162 0.4996; 0.9907 0.0351 0.4796; 0.4429 0.5535 0.4698; 0.8381 0.6342 0.4689; 0.2468 0.3227 0.4420; 0.7224 0.0041 0.4312; 0.7903 0.3602 0.4269; 0.3011 0.9134 0.4262; 0.1230 0.7041 0.4037; 0.6517 0.7178 0.3832; 0.1003 0.2477 0.3746; 0.5013 0.3200 0.3741; 0.9091 0.0147 0.3439; 0.4523 0.0448 0.3325; 0.3834 0.6853 0.3323; 0.9617 0.6068 0.3270; 0.7814 0.3961 0.3017; 0.3146 0.3889 0.2863; 0.7608 0.9494 0.2757; 0.1388 0.0368 0.2739; 0.5403 0.7678 0.2488; 0.1569 0.7153 0.2338", "Hf": "0.9859 0.4645 0.6979; 0.4777 0.5284 0.6955; 0.9931 0.9870 0.6945; 0.4632 0.0100 0.6870; 0.6596 0.6661 0.6021; 0.6434 0.1639 0.6004; 0.1392 0.2135 0.5958; 0.1302 0.6982 0.5928; 0.3198 0.3548 0.5054; 0.3075 0.8475 0.5040; 0.8012 0.9002 0.5010; 0.7874 0.3878 0.4966; 0.9639 0.5403 0.4090; 0.9760 0.0413 0.4083; 0.4586 0.5897 0.4043; 0.4477 0.0742 0.4014; 0.6181 0.2374 0.3140; 0.6357 0.7310 0.3113; 0.1228 0.2775 0.3110; 0.1129 0.7592 0.2980"}}, "notes_on_the_results": {"doubts": ["By formal charges, the crystal's polarisation and any moved ions leave over 11 μC/cm² on each face. So its energy and stress include those of the field and the changed polarisation throughout it, and aren't its faces' own."]}, "run_times": ["a crystal's r²SCAN+rVV10 relaxation in VASP, with steps from PET-MAD, 6 runs (12 atoms): 264 to 519 s each on 8 vCPUs (AMD EPYC).", "a search of the faces with the learned potential PET-MAD, 5 runs (60 to 72 atoms): 342 to 1,134 s each on 16 vCPUs (AMD EPYC, Intel Xeon).", "a film's r²SCAN+rVV10 relaxation in VASP, with steps from PET-MAD, 6 runs (60 to 72 atoms): 754 to 1,589 s each on 16 vCPUs (AMD EPYC).", "relaxations with the learned potential PET-MAD, 4 runs (60 to 72 atoms): 46 to 81 s each on 8 vCPUs (AMD EPYC, Intel Xeon).", "a film's single points in VASP, in r²SCAN+rVV10, r²SCAN, PBEsol and the LDA, with Bader's charges by critic2, 2 runs (60 to 72 atoms): 958 to 1,133 s each on 16 vCPUs (Intel Xeon).", "a film's one-shot HSE06 single point in VASP, after one in r²SCAN+rVV10, 2 runs (60 to 72 atoms): 1,053 to 1,146 s each on 16 vCPUs (AMD EPYC, Intel Xeon).", "a crystal's single points in VASP, in r²SCAN+rVV10, r²SCAN, PBEsol and the LDA, with Bader's charges by critic2, 2 runs (12 atoms): 207 to 257 s each on 8 vCPUs (AMD EPYC).", "a crystal's one-shot HSE06 single point in VASP, after one in r²SCAN+rVV10, 3 runs (12 atoms): 124 to 188 s each on 8 vCPUs (AMD EPYC).", "a crystal's r²SCAN+rVV10 relaxation in VASP, with steps from PET-MAD, 3 runs (12 to 24 atoms): 415 to 482 s each on 16 vCPUs (AMD EPYC).", "a crystal's single points in VASP, in r²SCAN+rVV10, r²SCAN, PBEsol and the LDA, with Bader's charges by critic2 (12 atoms): 176 s on 16 vCPUs (AMD EPYC).", "a molecule's r²SCAN+rVV10 relaxation in VASP, and its single points in the other functionals (3 atoms): 457 s on 16 vCPUs (AMD EPYC)."]}